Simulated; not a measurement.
{"formula": "BiOS", "space_group": "I4/mmm", "property": "Seebeck coefficient against doping and temperature", "of": {"carriers": "electrons"}, "method": {"name": "Boltzmann equation at a constant relaxation time, on HSE06's bands with spin–orbit coupling, as our own script fitted them to its levels and r²SCAN's", "program": "The DFT code and BoltzTraP2 26.3.1", "known_error": "In our tests on 16 doped crystals with gaps under 1 eV in r²SCAN, it missed 66 measured coefficients by 20 μV/K in the median, and nine in ten by under 70."}, "notes": ["BoltzTraP2 interpolated the bands from 613 k-points that symmetry leaves distinct, and misses further points near the edges by about 1 meV.", "Each mass is that of one parabolic band with as many electrons and the same conductivity or Seebeck coefficient. Those are of the electrons alone, and count the undoped crystal's own among them.", "The values without an axis are for grains of all orientations side by side.", "While one sign of carrier conducts, the coefficient depends on how the relaxation time changes with energy, and not on its length. The second set of values has scattering in proportion to the density of states, which in doped crystals missed measurements by more, nearly always falling short, and sometimes had the wrong sign.", "The highest power factor is sought among the dopings of 10¹⁷ to 10²¹ per cm³ that give the coefficient the carriers' own sign, and leave the Fermi level within 0.5 eV of the gap.", "Doping only moves the Fermi level in the static crystal's bands, which is crude at 10²¹ per cm³. Phonon drag and polarons are left out, and whether the crystal can be so doped or so heated isn't calculated.", "The remaining notes are on the crystal's structure and ground state.", "Without spin–orbit coupling, the gap in r²SCAN+rVV10 of a compound of Pb, Bi or Po can be far wider than the real one, as it is in PbTe and Bi₂Te₃.", "With spin–orbit coupling a gap in r²SCAN+rVV10 is usually too narrow, so it needn't be nearer the real one than the gap without."], "caution": "Some of these results are doubtful; see the notes after them.", "values": {"net_doping_per_cm3": [1e+18, 1e+19, 1e+20, 1e+21], "seebeck_coefficient_microvolt_per_K": {"300 K": [-398, -205, -58, null], "600 K": [-478, -283, -108, null], "900 K": [-374, -328, -147, null]}, "seebeck_coefficient_with_scattering_by_density_of_states_microvolt_per_K": {"300 K": [-362, -174, -40, null], "600 K": [-443, -248, -80, null], "900 K": [-463, -292, -111, null]}, "seebeck_coefficient_by_axis_microvolt_per_K": {"a": {"300 K": [-395, -203, -57, null], "600 K": [-476, -280, -105, null], "900 K": [-372, -325, -144, null]}, "c": {"300 K": [-425, -229, -70, null], "600 K": [-505, -308, -125, null], "900 K": [-391, -352, -164, null]}}, "conductivity_over_relaxation_time_1e18_per_ohm_m_s": {"300 K": [0.08, 0.8, 7.8, null], "600 K": [0.079, 0.79, 7.7, null], "900 K": [0.11, 0.77, 7.5, null]}, "conductivity_over_relaxation_time_by_axis_1e18_per_ohm_m_s": {"a": {"300 K": [0.11, 1.1, 10, null], "600 K": [0.11, 1.1, 10, null], "900 K": [0.14, 1.0, 9.9, null]}, "c": {"300 K": [0.018, 0.2, 2.6, null], "600 K": [0.022, 0.23, 2.7, null], "900 K": [0.034, 0.25, 2.7, null]}}, "undoped_seebeck_coefficient_microvolt_per_K": {"600 K": -118, "900 K": -86}, "undoped_seebeck_coefficient_with_scattering_by_density_of_states_microvolt_per_K": {"600 K": -750, "900 K": -506}, "undoped_seebeck_coefficient_by_axis_microvolt_per_K": {"a": {"600 K": -130, "900 K": -86}, "c": {"600 K": -16, "900 K": -91}}, "undoped_conductivity_over_relaxation_time_1e18_per_ohm_m_s": {"600 K": 0.0021, "900 K": 0.066}, "undoped_conductivity_over_relaxation_time_by_axis_1e18_per_ohm_m_s": {"a": {"600 K": 0.0028, "900 K": 0.088}, "c": {"600 K": 0.00065, "900 K": 0.022}}, "undoped_carriers_of_each_sign_per_cm3": {"600 K": 1.6e+16, "900 K": 5.5e+17}, "fermi_level_above_the_conduction_band_bottom_eV": {"300 K": [-0.06, 0.01, 0.16, null], "600 K": [-0.16, -0.04, 0.15, null], "900 K": [-0.27, -0.11, 0.13, null]}, "conductivity_mass_in_electron_masses": {"300 K": [0.35, 0.35, 0.36, null], "600 K": [0.36, 0.36, 0.37, null], "900 K": [0.36, 0.37, 0.38, null]}, "seebeck_mass_in_electron_masses": {"300 K": [0.47, 0.47, 0.42, null], "600 K": [0.45, 0.44, 0.42, null], "900 K": [0.43, 0.43, 0.42, null]}, "highest_power_factor_over_relaxation_time_1e10_W_per_m_K2_s": {"300 K": 3.7, "600 K": 9.3, "900 K": 16}, "doping_at_that_power_factor_per_cm3": {"300 K": 2e+19, "600 K": 6e+19, "900 K": 1e+20}, "seebeck_coefficient_at_that_power_factor_microvolt_per_K": {"300 K": -141, "600 K": -146, "900 K": -144}, "gap_of_these_bands_eV": 0.92}, "structure": {"cell": {"a": 3.915, "c": 14.578}, "sites": [["Bi", "4e", 0, 0, 0.1629], ["O", "4d", 0, 0.5, 0.25], ["S", "4e", 0, 0, 0.4291]], "relaxed_in": "r²SCAN+rVV10", "starting_structure": "a calculated one from the Alexandria database"}, "ground_state": {"method": "r²SCAN+rVV10", "program": "dft", "energy_above_hull_meV_per_atom": 81, "magnetic_order": "none"}, "notes_on_the_results": {"notes": ["The bands are r²SCAN's, corrected by a fit to HSE06's own levels at 59 k-points. Near the edges the fit misses a point that is left out of it by about 1 meV, on average.", "The bands have a gap of 0.92 eV, against a gap of 0.51 eV in r²SCAN with spin–orbit coupling.", "Within 0.3 eV of their bottom, the conduction bands have minima at Γ (one valley).", "The undoped crystal's own electrons and holes change the coefficient by 10 μV/K or more up to 10¹⁸ per cm³ at 900 K, and the second set's often at heavier doping and lower temperature too. Those values hang on the gap, and on giving electrons and holes the same relaxation time.", "The undoped values hang on the gap, and the coefficient above all on the assumption that electrons and holes have the same relaxation time. At 600 K they hold only for a perfect crystal, since a real one's defects can outnumber so few carriers. At 600 K the coefficient can be tens of μV/K off, since the sums count no state over 18 kT from the Fermi level. At 300 K the gap is too wide for the sums to give them.", "A null Seebeck coefficient at one doping is where the Fermi level would lie over 0.5 eV beyond the gap, which wasn't calculated."]}, "run_times": {"this_property": ["r²SCAN single point, 2 runs (6 atoms): 5 s (72 k-points) and 8 s (400 k-points) on 4 vCPUs (AMD EPYC).", "r²SCAN single point with band energies, 2 runs (6 atoms, 243 k-points): 6 s (bands at 19 k-points) and 9 s (bands at 128 k-points) on 4 vCPUs (AMD EPYC).", "r²SCAN+SOC single point with band energies, 5 runs (6 atoms, 243 k-points): from 7 s (bands at 48 k-points) to 17 s (bands at 175 k-points) on 16 vCPUs (AMD EPYC), summing to 57 s.", "r²SCAN+SOC single point with band energies, 2 runs (6 atoms, 243 k-points): 13 s (bands at 12 k-points) and 16 s (bands at 21 k-points) on 4 vCPUs (AMD EPYC).", "Gaussian-process model of a hybrid's correction to the bands, 3 runs: 2 s each on 4 vCPUs (AMD EPYC), summing to 6 s.", "HSE06+SOC single point with band energies, 2 runs (6 atoms, 64 k-points, light settings): 34 s (bands at 27 k-points) and 44 s (bands at 20 k-points) on 16 vCPUs (AMD EPYC).", "BoltzTraP2, band interpolation and Boltzmann transport (6 atoms, 4 bands, 613 irreducible k-points): 26 s on 4 vCPUs (AMD EPYC).", "BoltzTraP2, band interpolation and search for valleys (6 atoms, 4 bands, 613 irreducible k-points): 23 s on 4 vCPUs (AMD EPYC).", "Together these used 43 vCPU-minutes."]}}